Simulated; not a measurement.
{"formula": "LuWO4", "space_group": "I4_1/a", "property": "band gap", "method": {"name": "HSE06, without phonons or spin–orbit coupling", "program": "dft", "known_error": "In our one test on a magnet of a 4d or 5d metal HSE06's gap was about 2 eV wider than the measured one, and in 44 magnetic insulators of 3d metals it missed by 0.7 eV on average."}, "notes": ["Those differ slightly, which adds to the error of any difference between the runs, and can by itself fail a check.", "Whether the gap is direct is judged in the zone of the magnetic cell, which is twice as large as the crystal's primitive cell and folds its bands.", "Spin–orbit coupling, which is left out, may change this gap.", "An atomic sphere holds only a third to three quarters of a 4d or 5d ion's spin.", "The remaining notes are on the crystal's structure and ground state.", "The gap in r²SCAN+U may be too narrow, but a U on Mo or W can also open a gap in a crystal that is really a metal.", "The magnetic orders were compared without spin–orbit coupling, which is strong on W, and can change which is lowest.", "r²SCAN+U can choose the wrong magnetic order, or give one to a crystal that really has none.", "A U can give moments to a compound with one d electron that really has none, as it does the metal SrVO₃, and VO₂, whose ions really pair."], "caution": "Some of these results are doubtful; see the notes after them.", "structure": {"origin_choice": 2, "cell": {"a": 5.154, "c": 10.831}, "sites": [["Lu", "4a", 0, 0.25, 0.125], ["W", "4b", 0, 0.25, 0.625], ["O", "16f", 0.1808, 0.0095, 0.2913]], "relaxed_in": "r²SCAN+U (U = 3 eV on W)", "starting_structure": "a calculated one from the Alexandria database"}, "values": {"band_gap_eV": 1.75, "gap_type": "indirect", "least_direct_gap_eV": 1.81, "band_gap_with_spin_orbit_eV": null, "sizes_of_the_largest_moments_within_atomic_spheres_μB": {"W": 0.38}}, "ground_state": {"method": "r²SCAN+U", "program": "dft", "energy_above_hull_meV_per_atom": 38, "band_gap_eV": 1.63, "band_gap_with_spin_orbit_eV": 1.62, "magnetic_order": "antiferromagnetic"}, "notes_on_the_results": {"notes": ["HSE06 can hold up moments and open a false gap in a compound of a 4d or 5d metal that is really a metal, as many ruthenates and molybdates are.", "HSE06 with spin–orbit coupling isn't set up here for magnets. The change that the coupling makes in r²SCAN+U would leave a gap of 1.73 eV, but what it does to this partly filled shell there needn't hold in HSE06.", "The remaining notes are on the crystal's structure and ground state.", "Another structure of this formula, one from the Materials Project in space group P2/c, lies 29 meV per atom below the crystal."]}, "run_times": {"this_property": ["HSE06 single point with band energies (24 atoms, 30 k-points, bands at 6 k-points, spin-polarised): 47 s on 16 vCPUs (AMD EPYC).", "PBEsol+U single point, 2 runs (24 atoms, 12 k-points, spin-polarised): 12 to 13 s each on 4 vCPUs (AMD EPYC).", "PBEsol+U search for the lowest filling of the orbitals (24 atoms, 12 k-points, spin-polarised, light settings): 1.7 min on 4 vCPUs (AMD EPYC).", "HSE06 single point with band energies (24 atoms, 30 k-points, bands at 6 k-points, spin-polarised): 8.6 min on 16 vCPUs (AMD EPYC).", "Together these used 2.6 vCPU-hours."]}}